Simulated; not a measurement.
{"formula": "Co4Ga3Ge", "space_group": "P4/mmm", "property": "magnetic ground state among collinear orders", "method": {"name": "r²SCAN", "program": "dft", "known_error": "On metals of V to Ni other than oxides and halides in our tests, it told rightly whether a magnet has a net moment or is an antiferromagnet in 82 of 96, made strong magnets' net moments 14% too large on average, and gave moments to 13 of 22 that have no magnetic order. Its competing phases and elements may have used one too. Put on one zero, their energies agreed within 0.13 meV per atom in nine of ten, but about one magnetic run in fifty ended in another state."}, "notes": ["The moments are spins alone, and a site's is that within a sphere whose radius is about 0.4 of its atom's shortest bond.", "A label such as Co1 counts that element's sites, in the structure's order.", "The polarisation is averaged over about 0.1 eV.", "Moments that are too large can reverse the polarisation's sign, as they do in iron.", "r²SCAN puts the magnetic metals Cr, Fe and Co too low in energy beside many of their compounds, so one that has been made can seem unstable, most of all where that element is among its competing phases.", "In our tests r²SCAN made most magnetic metals' net moments too large, a few by over half. A weak moment can be several times too large, and even a large one may not be real."], "caution": "Some of these results are doubtful; see the notes after them.", "structure": {"cell": {"a": 2.87, "c": 11.392}, "sites": [["Co", "2g", 0, 0, 0.1241], ["Co", "2g", 0, 0, 0.3782], ["Ga", "1c", 0.5, 0.5, 0], ["Ga", "2h", 0.5, 0.5, 0.2476], ["Ge", "1d", 0.5, 0.5, 0.5]], "relaxed_in": "r²SCAN", "starting_structure": "a calculated one from the Alexandria database"}, "values": {"magnetic_order": "ferrimagnetic", "kind_of_order_is_decided_in_this_method": false, "net_moment_μB_per_formula_unit": 1.6, "magnetisation_T": 0.2, "site_moments_μB": {"Co1": [0.73, -0.63], "Co2": [0.89, 0.85]}, "spin_polarisation_at_fermi_level_percent": 10, "list_of_orders": [{"order": "the ground state's order (spins opposed in none of the Co2–Co2 pairs at 2.75 Å, 1/5 of the Co1–Co1 pairs at 2.86 Å and half of the Co1–Co2 pairs at 2.91 Å)", "energy_meV_per_magnetic_atom": -4.3}, {"order": "spins opposed in none of the Co2–Co2 pairs at 2.75 Å, 1/5 of the Co1–Co1 pairs at 2.86 Å and none of the Co1–Co2 pairs at 2.91 Å", "energy_meV_per_magnetic_atom": -2.5}, {"order": "spins opposed in none of the Co2–Co2 pairs at 2.75 Å, 1/5 of the Co1–Co1 pairs at 2.86 Å and all of the Co1–Co2 pairs at 2.91 Å", "energy_meV_per_magnetic_atom": -2.3}, {"order": "parallel spins", "energy_meV_per_magnetic_atom": 0}, {"order": "spins opposed in all of the Co2–Co2 pairs at 2.75 Å, 1/5 of the Co1–Co1 pairs at 2.86 Å and all of the Co1–Co2 pairs at 2.91 Å", "energy_meV_per_magnetic_atom": 6.1}]}, "ground_state": {"method": "r²SCAN", "program": "dft", "energy_above_hull_meV_per_atom": 52}, "notes_on_the_results": {"notes": ["By their coarse meshes of k-points, the list's energies can be several meV off.", "The magnetic order is undecided, since the lowest states are too close to rank with confidence. One of them has opposed spins and no net moment, and the values are for another. Spins are parallel out to 2.78 Å, and opposed in all of the Co1–Co1 pairs at 2.83 Å and in none at 2.87 Å.", "This is the lowest state found from 28 collinear starts. The list's distances and energies, per Co, are from rougher runs with fewer k-points, on the structure relaxed from parallel spins. With the two compared states relaxed and with the full k-points, this state lies 6.6 meV per Co below parallel spins. The list leaves out further states, from +2.5 up.", "In its magnetic order, a distortion shifts atoms by up to 0.01 Å, which is averaged out in the structure that is given."]}}